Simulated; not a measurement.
{"formula": "LaAl4", "space_group": "I4/mmm", "property": "optical response and colour of a metal", "method": {"name": "r²SCAN", "program": "dft", "known_error": "In our tests on 21 metals, its reflectance near 633 nm missed the measured one by 4 percentage points in the median, but by 19 to 28 in copper, TiN and AuAl₂, and in an earlier test by 38 in VN."}, "notes": ["The spectrum is that of independent particles, without local fields or spin–orbit coupling. The free electrons' damping isn't calculated, but taken as 0.1 eV. The transitions between bands are smeared by 0.1 eV, and their lifetimes, which would smooth peaks and dips, are left out.", "A reflectance is a flat surface's at normal incidence, and the colour is that of its mirror reflection in daylight. They and ε are means over polarisations. The film is free-standing and has that mean ε, and the sunlight is AM1.5G. The sphere is far smaller than the wavelength, and a value for a range is a mean over photon energy. The dip is the lowest clear local minimum from 390 to 750 nm, and its place is only rough.", "r²SCAN misplaces the f levels of La, so the transitions from or to them are unreliable.", "The lowest plasmon is taken as the first energy at which ε₁ rises through zero with an ε₂ under 2, or under 5 if that zero is sharp. The strongest peak of energy loss can lie far higher. Over 8 eV ε₁ often grazes zero, so the plasmon can be many eV wide, and another zero could have counted. Its energy hasn't been tested against measurement."], "values": {"unscreened_plasma_energy_of_free_electrons_eV": 5.01, "least_unscreened_plasma_energy_over_polarisations_eV": 4.84, "polarisation_of_plasmon_and_onset": "none, as they are those of the mean ε", "lowest_plasmon_eV": 13.49, "interband_onset_eV": null, "reflectance_percent": {"450 nm": 63, "550 nm": 58, "633 nm": 60, "650 nm": 59}, "permittivity_at_633_nm": {"ε1": -2.9, "ε2": 26}, "dip_in_reflectance": {"wavelength_nm": 520, "reflectance_percent": 57}, "interband_ε2": {"0.5 eV": 44, "0.75 eV": 51, "1 eV": 52, "1.25 eV": 37, "1.5 eV": 30, "2 eV": 25, "3 eV": 20, "5 eV": 7.0}, "plasmonic_quality_−ε1/ε2_at_633_nm": 0.11, "colour_CIELAB": {"L*": 81, "a*": 3, "b*": -4, "C*": 5}, "sunlight_absorbed_by_an_opaque_piece_percent": 35, "daylight_through_a_10_nm_film_percent": 18, "width_of_hyperbolic_range_eV": 0.0, "absorption_of_a_small_sphere_in_water_um2_per_um3": {"400 to 700 nm": 11, "700 to 1350 nm": 4.3}, "mean_interband_ε2_from_800_to_2500_nm": 43}, "structure": {"cell": {"a": 4.366, "c": 11.133}, "sites": [["La", "2a", 0, 0, 0], ["Al", "4d", 0, 0.5, 0.25], ["Al", "4e", 0, 0, 0.3846]], "relaxed_in": "r²SCAN", "starting_structure": "a calculated one from the Materials Project"}, "ground_state": {"method": "r²SCAN", "program": "dft", "energy_above_hull_meV_per_atom": 5, "magnetic_order": "none"}, "notes_on_the_results": {"notes": ["The free electrons' plasma energy is 5.01 eV (4.8 across c and 5.3 along c). With the transitions between bands, the lowest plasmon lies at 13.49 eV, where the mean ε₁ rises through zero and ε₂, with the free electrons' part, is 0.11.", "Up to 8 eV, the mean ε₂ of the transitions between bands has a local peak of 50 at 0.9 eV. It is already over 1 at 0.3 eV, the lowest energy that is looked at, so no onset is given. A clear window, in which it stays under 1 just above the plasmon, is looked for only where the plasmon lies under 5 eV.", "At 633 nm, depending on the polarisation, it reflects 61% across c and 57% along c, a contrast of 5 points by the unrounded values.", "The absorption of a small sphere of it in water has no strong, clear peak between 0.5 and 5 eV, but rises to 65 μm² per μm³ by 5 eV. The sphere's plasmon needs ε₁ near −3.5 and a small ε₂.", "From 0.76 eV to 0.95 eV, ε₁ is negative for one polarisation and positive for another. But to count as hyperbolic it has to be larger in size than ε₂ in both, and no such range is 0.05 eV wide. Within that stretch it comes nearest at 0.88 eV, where ε is 2.3 + 61i across c and −22 + 40i along c.", "The remaining notes are on the crystal's structure and ground state.", "The crystal's relaxation began in space group Imm2 with 15 atoms in the primitive cell, and ended within 0.03 Å of the higher symmetry of space group I4/mmm."]}, "run_times": {"this_property": ["r²SCAN single point with independent-particle optics (5 atoms, 576 k-points, 43 empty bands): 73 s on 4 vCPUs (AMD EPYC)."]}}